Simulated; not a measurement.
{"formula": "(AsCl4)(AsF6)", "space_group": "P4/n", "property": "spin–orbit splittings at the band edges", "method": {"name": "r²SCAN with spin–orbit coupling", "program": "dft", "known_error": "In our tests on 11 semiconductors with no atom heavier than tellurium, r²SCAN's split-off energies were typically 5% under the measured ones (in Carrier and Wei, arXiv:cond-mat/0403409), while its gaps are usually too narrow, and its spin splittings have had only one test against measurement (Sakano et al., arXiv:1205.3005)."}, "notes": ["The bands, and so the gap, were made self-consistent with spin–orbit coupling, with no atom moved.", "The crystal has an inversion, which with time reversal keeps every level twofold, so no band's spins are split.", "The remaining notes are on the crystal's structure and ground state.", "In a crystal of molecules, the gap in r²SCAN+rVV10 was typically 35 to 45% narrower than by G₀W₀ in our tests."], "structure": {"origin_choice": 2, "cell": {"a": 8.537, "c": 6.118}, "sites": [["As", "2a", 0.25, 0.75, 0], ["As", "2c", 0.25, 0.25, 0.3168], ["Cl", "8g", 0.059, 0.7063, 0.2001], ["F", "2c", 0.25, 0.25, 0.0354], ["F", "2c", 0.25, 0.25, 0.6024], ["F", "8g", 0.0593, 0.3233, 0.3193]], "relaxed_in": "r²SCAN+rVV10", "starting_structure": "a measured one from the Crystallography Open Database"}, "values": {"r²SCAN_gap_without_the_coupling_eV": 3.67, "r²SCAN_gap_with_the_coupling_eV": 3.65, "valence_top_at": "Z", "conduction_bottom_at": "Γ", "valence_spin_splitting_meV": 0, "valence_spin_splitting_coefficient_α_eV_Å": 0, "conduction_spin_splitting_meV": 0, "conduction_spin_splitting_coefficient_α_eV_Å": 0}, "ground_state": {"method": "r²SCAN+rVV10", "program": "dft", "energy_above_hull_meV_per_atom": 0, "magnetic_order": "none"}, "notes_on_the_results": {"notes": ["Without the coupling, neither edge is a threefold level that lies clear of the other bands, so no split-off energy is given.", "The remaining notes are on the crystal's structure and ground state.", "Its volume ends 7% smaller than in the measured structure from which it began. The calculation leaves out thermal and zero-point expansion."]}, "run_times": {"this_property": ["r²SCAN single point (24 atoms, 24 k-points): 12 s on 4 vCPUs (AMD EPYC).", "r²SCAN single point (24 atoms, 90 k-points): 8 s on 16 vCPUs (AMD EPYC).", "r²SCAN single point with band energies (24 atoms, 24 k-points, bands at 27 k-points): 9 s on 16 vCPUs (AMD EPYC).", "r²SCAN single point with band energies (24 atoms, 24 k-points, bands at 6 k-points): 13 s on 4 vCPUs (AMD EPYC).", "r²SCAN+SOC single point with band energies (24 atoms, 24 k-points, with a search for the band edges over many further k-points): 17 s on 16 vCPUs (AMD EPYC).", "Together these used 11 vCPU-minutes."]}}